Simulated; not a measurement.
{"formula": "LaBr3", "space_group": "P6_3/m", "property": "phonon spectrum", "method": {"name": "harmonic phonons by finite displacements in r²SCAN+rVV10", "program": "Our DFT code for the forces and phonopy 4.13 for the interpolation, with our own scripts for the force constants and sums", "known_error": "In our tests of r²SCAN on insulators without moments, the highest optical frequency at Γ, without any longitudinal shift, was typically 1.3% from the measured one (91 crystals) and the entropy at 298 K 1.2% (62), with nine in ten within about 6 and 4%, but one soft polar mode was 30% too low."}, "notes": ["The force constants are from frozen waves at 6 distinct wavevectors, on a superlattice that is at least 15 Å across.", "The LO–TO splitting is from Born charges and ε∞ found by perturbation theory in our DFT code with r²SCAN.", "The optical frequencies at Γ are without the shift of the longitudinal modes.", "The sums over the modes are given whether or not the crystal survives to each temperature, and leave out anharmonicity and thermal expansion.", "An instability between the calculated wavevectors could be missed, as could a weak one to a uniform strain.", "The Debye temperature is that of a Debye spectrum with the same mean frequency, and can lie far from the usual one, which rests on the sound waves.", "The dispersion's lines are in the reciprocal axes of the conventional cell, and run from Γ up to the wave that doubles the primitive cell. A point with * is interpolated, which is least sure for the lowest branches, and can make a real mode imaginary. At ζ = 0 the longitudinal modes have their shift for that direction.", "The remaining notes are on the crystal's structure and ground state.", "Only estimates put some other structures of this formula higher, so one may still be lower. They rest partly on a stored DFT result in VASP's r²SCAN+rVV10, shifted by a fit to the scale of our DFT code's r²SCAN+rVV10, and partly on a structure that a learned potential relaxed, and DFT didn't.", "The gap of a halide in r²SCAN+rVV10 is typically 25 to 35% too narrow, by our tests."], "values": {"has_imaginary_modes": false, "highest_frequency_cm-1": 189, "optical_frequencies_at_gamma_cm-1": [74, 76, 76, 77, 107, 107, 110, 116, 116, 117, 117, 120, 133, 133, 133, 134, 134, 138, 138, 146, 161], "highest_longitudinal_frequency_at_gamma_cm-1": 189, "frequencies_at_zone_boundary_cm-1": {"M": [26, 45, 60, 61, 63, 69, 88, 94, 99, 101, 105, 114, 115, 120, 123, 129, 134, 135, 140, 143, 146, 153, 167, 177], "L": [57, 57, 65, 65, 81, 81, 89, 89, 92, 92, 101, 101, 118, 118, 125, 125, 131, 131, 142, 142, 150, 150, 160, 160], "A": [67, 67, 67, 67, 87, 87, 91, 91, 91, 91, 106, 106, 106, 106, 116, 116, 128, 128, 147, 147, 147, 147, 165, 165]}, "dispersion_cm-1": {"(ζ, 0, 0)": {"ζ = 0": [0, 0, 0, 74, 76, 76, 77, 107, 107, 109, 116, 116, 117, 120, 123, 133, 133, 134, 134, 138, 138, 146, 161, 181], "ζ = 1/8*": [10, 14, 19, 70, 73, 76, 83, 105, 106, 107, 115, 115, 118, 121, 123, 128, 132, 134, 137, 140, 141, 146, 162, 180], "ζ = 1/4*": [18, 27, 36, 65, 70, 75, 88, 101, 102, 103, 110, 115, 119, 120, 123, 127, 131, 134, 140, 142, 144, 147, 165, 179], "ζ = 3/8*": [24, 38, 52, 63, 64, 73, 90, 96, 100, 102, 106, 114, 116, 121, 122, 130, 132, 134, 142, 143, 145, 152, 166, 177], "ζ = 1/2": [26, 45, 60, 61, 63, 69, 88, 94, 99, 101, 105, 114, 115, 120, 123, 129, 134, 135, 140, 143, 146, 153, 167, 177]}, "(ζ, ζ, 0)": {"ζ = 0": [0, 0, 0, 74, 76, 76, 77, 107, 107, 109, 116, 116, 117, 120, 123, 133, 133, 134, 134, 138, 138, 146, 161, 181], "ζ = 1/6*": [24, 31, 39, 65, 68, 74, 89, 100, 100, 104, 108, 113, 117, 122, 122, 129, 130, 135, 141, 143, 143, 150, 166, 177], "ζ = 1/4*": [37, 44, 48, 61, 64, 71, 91, 96, 98, 102, 105, 111, 114, 121, 125, 126, 133, 137, 140, 140, 148, 158, 167, 173], "ζ = 1/3*": [49, 51, 51, 53, 53, 74, 93, 94, 98, 98, 108, 108, 113, 122, 122, 127, 137, 137, 138, 138, 151, 165, 165, 169], "ζ = 1/2": [26, 45, 60, 61, 63, 69, 88, 94, 99, 101, 105, 114, 115, 120, 123, 129, 134, 135, 140, 143, 146, 153, 167, 177]}, "(0, 0, ζ)": {"ζ = 0": [0, 0, 0, 74, 76, 76, 77, 107, 107, 109, 116, 116, 117, 117, 133, 133, 133, 134, 134, 138, 138, 146, 161, 189], "ζ = 1/8*": [21, 21, 32, 70, 76, 76, 90, 104, 104, 104, 104, 110, 127, 127, 131, 131, 131, 132, 132, 139, 139, 144, 161, 188], "ζ = 1/4": [40, 40, 60, 74, 75, 75, 93, 93, 98, 98, 107, 111, 121, 121, 123, 123, 125, 138, 138, 138, 143, 143, 158, 183], "ζ = 3/8*": [56, 56, 73, 73, 81, 81, 89, 89, 93, 93, 112, 112, 112, 112, 117, 117, 119, 136, 144, 144, 146, 146, 156, 175], "ζ = 1/2": [67, 67, 67, 67, 87, 87, 91, 91, 91, 91, 106, 106, 106, 106, 116, 116, 128, 128, 147, 147, 147, 147, 165, 165]}}, "density_of_states": {"bin_width_cm-1": 10, "percent_of_modes": [0, 0, 1, 2, 3, 4, 7, 6, 7, 7, 11, 9, 11, 9, 12, 4, 4, 2, 0]}, "mean_frequency_cm-1": 109, "mean_frequency_by_element_cm-1": {"La": 104, "Br": 110}, "debye_temperature_of_the_mean_frequency_K": 209, "widest_gap_cm-1": 0, "zero_point_energy_meV_per_atom": 20.3, "vibrational_free_energy_meV_per_atom": {"50 K": 19, "100 K": 13, "200 K": -15, "298 K": -54, "600 K": -218, "1000 K": -496}, "vibrational_entropy_J_per_K_mol_atoms": {"50 K": 6.6, "100 K": 18.0, "200 K": 33.4, "298 K": 43.0, "600 K": 60.2, "1000 K": 72.9}, "isochoric_heat_capacity_J_per_K_mol_atoms": {"50 K": 12.1, "100 K": 20.2, "200 K": 23.6, "298 K": 24.3, "600 K": 24.8, "1000 K": 24.9}, "isochoric_specific_heat_at_298_K_J_per_g_K": 0.257, "mean_on_site_force_constant_N_per_m": {"La": 103, "Br": 63}, "rms_displacement_along_one_axis_at_298_K_Å": {"La": 0.104, "Br": 0.115}, "rms_displacement_along_one_axis_at_0_K_Å": {"La": 0.038, "Br": 0.047}, "rms_displacement_by_axis_at_298_K_Å": {"La": {"c": 0.094, "perpendicular to c": 0.108}, "Br": {"c": 0.114, "perpendicular to c": 0.116}}}, "measured": ["Measured: heat capacity 24.429 cal/(mol K), or 25.553 J/(K·mol of atoms) (298 K).", "Measured: heat capacity 24.429 cal/(mol K) (298 K).", "Measured: standard entropy 182 J/(mol K), or 45.5 J/(K·mol of atoms) (hexagonal, 298 K).", "Measured: standard entropy 182 J/(mol K) (hexagonal, 298 K)."], "structure": {"cell": {"a": 7.964, "c": 4.509}, "sites": [["La", "2c", "1/3", "2/3", 0.25], ["Br", "6h", 0.3841, 0.086, 0.25]], "relaxed_in": "r²SCAN+rVV10", "starting_structure": "a measured one from the Crystallography Open Database"}, "ground_state": {"method": "r²SCAN+rVV10", "program": "our DFT code", "energy_above_hull_meV_per_atom": 0, "magnetic_order": "none"}, "notes_on_the_results": {"notes": ["The zone's boundary is listed only where a wave doubles the cell. The softest mode there has 61% of its kinetic energy on Br and 39% on La, and moves the atoms mostly perpendicular to c. Br moves furthest.", "The spectrum has no gap wider than 6 cm⁻¹."]}, "run_times": {"this_property": ["Our DFT code, r²SCAN+rVV10 single point, 7 runs (8 atoms, 96 k-points): 10 to 27 s each on 4 vCPUs (AMD EPYC), summing to 2.6 min.", "Our DFT code, r²SCAN+rVV10 single point, 24 runs: from 12 s (16 atoms, 48 k-points) to 41 s (32 atoms, 24 k-points) on 16 vCPUs, summing to 8.6 min.", "Our DFT code, r²SCAN DFPT permittivity and Born charges with their ground state (8 atoms, 45 k-points, further k-points of its own for the field's response): 24 s on 4 vCPUs (Intel Xeon Platinum 8488C).", "phonopy, phonon spectrum and thermal properties from given force constants (8 atoms): 2 s on 4 vCPUs (AMD EPYC).", "phonopy, phonon density of states from given force constants (8 atoms): 2 s on 4 vCPUs (AMD EPYC).", "phonopy, phonon dispersion from given force constants (8 atoms): 2 s on 4 vCPUs (AMD EPYC).", "Together these used 2.5 vCPU-hours."]}}